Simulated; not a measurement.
{"material": "Ni₂Ga₃ on AlGaN₂(10-10)", "family": "contacts to nitride semiconductors", "design": {"semiconductor": "AlGaN2", "face": "(10-10)", "contact": "Ni2Ga3"}, "name": "Ni₂Ga₃ on AlGaN₂(10-10)", "semiconductor": "AlGaN2", "semiconductor_face": "(10-10)", "contact": "Ni2Ga3", "contact_structure": "relaxed from COD 7221118", "contact_space_group": "P-3m1", "spin": "none, so any magnetic order is left out", "terminating_element": null, "segregated_element": null, "method": "Periodic cells of alternating semiconductor and contact, each with two interfaces and its own orientation of the contact, which takes the strain. The learned potential PET-MAD chose each cell's endings and arrangement. Our DFT code then relaxed all but the semiconductor's middle in r²SCAN (PAW, 480 eV). A barrier joins r²SCAN's Fermi level to the bulk's HSE06 band edges through the electrostatic potential in that middle, with spin–orbit coupling in the valence edge. It is the named face's, and the interface energy is the mean of that face's and the opposite one's. The interface energy is against the bulk semiconductor and the strained contact, whose strain energy is the learned potential's, at the chemical potentials given, which are in the middle of any range that is left free, and against the pure element for any added atoms. That with no reservoir has each cell at the potentials that favour it least, of those that the two crystals allow with the difference between the two mixed elements held as given. A relaxation has settled once its forces are under 0.12 eV/Å and the next step promises under 0.03 eV, or once they are under 0.35 eV/Å and two steps have gained under 0.03 eV.", "check_against_measurements": {"summary": "This method failed its comparison with measurements on such contacts. Against published electron barriers of 13 contacts on GaN and AlN, it was 1.16 eV off (root mean square), though studies of n-type and p-type layers differ by more than that among themselves. Within one study, the difference between two contacts was 1.00 eV off, which is worse than the 0.42 eV of predicting none. AlGaN₂, BN, most compounds and interface energies are unchecked. That comparison came before the search was made to favour stoichiometric faces, and a rerun of most of its cases was still worse than predicting none. The calculated gaps of GaN and AlN are 3.15 and 5.61 eV, against a measured 3.43 (Liu et al., MRS Proceedings) and 6.02 (Physical Review B 82, 075208, 2010). So these values are this method's, and aren't known to be a real contact's.", "properties": {}}, "notes": ["this face is nonpolar, but the ordered crystal's two sides differ, so the barrier is one side's, and is rough, as the potential's slope in the semiconductor's middle is followed in a straight line to the face", "every interface is clean and at 0 K; the search lets the outer 3 to 4 Å of each crystal mix, which for a reactive metal can take up most or all of the contact, as that may be only 11 Å thick", "the search is short and can miss the lowest arrangement, and the barriers have no image lowering or band bending", "the k-mesh is shifted to leave out the zone's centre, so states at a band's very edge aren't sampled; a negative barrier means that the Fermi level lies in the band, and its size is rough", "VASP supplied the band edges' small steps from the k-mesh to the true extrema, and the spin–orbit shift", "the two mixed elements' chemical potentials differ as the energies of formation of AlN and GaN do, or as nearly as the contact allows", "in choosing the cells, any more or less N than a stoichiometric face has was priced at whichever end of the semiconductor's range of chemical potentials favours it least", "AlGaN₂ is an ordered crystal, which stands for the alloy with equal parts"], "electron_barrier_eV": 2.03, "hole_barrier_eV": 2.16, "hse06_band_gap_eV": 4.18, "interface_energy_J_per_m2": 1.89, "interface_energy_with_no_reservoir_J_per_m2": 2.04, "values_are": "means over the cells", "cells_without_a_result": 0, "barrier_standard_error_eV": 0.19, "barrier_standard_error_is": "from the 0.27 eV by which such a contact's cells usually scatter", "chemical_potentials_against_the_elements_eV": {"Al": -2.31, "Ga": -0.35, "N": -0.94, "Ni": -0.53}, "cells": [{"contact_face": "(10-10)", "contact_strains_percent": [5.1, 4.3], "area_angstrom2": 64.1, "formula": "Al36Ga72N76Ni19", "electron_barrier_eV": 2.01, "hole_barrier_eV": 2.17, "interface_energy_J_per_m2": 1.79, "rough_electron_barrier_at_the_opposite_face_eV": 1.73, "k_mesh": [6, 2, 1], "largest_force_eV_per_angstrom": 0.06, "relaxation_settled": true, "thickest_mixed_layer_angstrom": 0.0, "contact_atoms": 51, "contact_atoms_over_3.6_angstrom_from_the_semiconductors": 30, "structure_from_the_learned_potential": {"lattice_angstrom": [[0.0, 5.098, 0.0], [-12.582, 0.0, 0.0], [6.118, -0.414, 38.056]], "species": ["Ni", "Ni", "Ga", "Ni", "Ga", "Ga", "Ga", "Ni", "Ni", "Ni", "Ga", "Ga", "Ga", "Ga", "Ga", "Ga", "Ga", "N", "N", "Ga", "N", "N", "N", "N", "N", "Al", "Al", "Al", "N", "Al", "Ga", "Ga", "N", "N", "Ga", "Ga", "N", "N", "N", "N", "Al", "Al", "N", "N", "Al", "Al", "N", "N", "N", "N", "Ga", "Ga", "Ga", "Ga", "Al", "N", "Al", "N", "Al", "N", "Al", "N", "Ga", "N", "Ga", "N", "Ga", "N", "Ga", "N", "Al", "N", "Al", "N", "Al", "N", "Al", "N", "Ga", "N", "Ga", "N", "Ga", "N", "Ga", "N", "Al", "N", "Al", "N", "Al", "N", "Al", "N", "Ga", "N", "Ga", "N", "Ga", "N", "Ga", "N", "Al", "N", "Al", "N", "Al", "N", "Al", "N", "Ga", "N", "Ga", "N", "Ga", "N", "Ga", "N", "Al", "N", "Al", "N", "Al", "N", "Al", "N", "Ga", "N", "Ga", "N", "Ga", "N", "Ga", "N", "Al", "Al", "Al", "Al", "N", "N", "N", "N", "N", "Ga", "N", "N", "N", "Ga", "Ga", "Ga", "Al", "N", "Al", "Al", "Al", "N", "N", "N", "N", "N", "N", "N", "Ga", "Ga", "Ga", "Ga", "Ga", "Ga", "Ga", "Ga", "Ni", "Ga", "Ga", "Ni", "Ga", "Ni", "Ga", "Ni", "Ga", "Ga", "Ga", "Ga", "Ni", "Ni", "Ni", "Ga", "Ga", "Ga", "Ni", "Ni", "Ni", "Ga", "Ga", "Ga", "Ga", "Ga", "Ga", "Ni", "Ni", "Ni", "Ga", "Ga", "Ga"], "cartesian_positions_angstrom": [[-1.228, 4.849, -16.384], [-5.06, 4.864, -16.394], [-9.434, 2.049, -16.264], [-9.437, 4.683, -16.157], [-5.577, 2.313, -16.149], [-0.698, 2.285, -16.143], [-3.141, 1.176, -16.055], [-3.157, 3.482, -15.214], [-11.242, 3.153, -15.083], [-7.629, 3.155, -15.086], [-7.92, 0.232, -14.208], [-10.956, 0.23, -14.204], [-1.602, 5.058, -14.04], [-4.692, 5.064, -14.044], [-9.435, 2.677, -13.349], [-6.497, 2.519, -13.204], [-12.374, 2.517, -13.201], [-6.274, 0.583, -13.105], [-0.017, 0.582, -13.101], [-3.143, 2.56, -13.144], [-9.435, 0.719, -13.062], [-3.145, 0.649, -13.008], [-9.437, 3.249, -11.443], [-0.009, 3.197, -11.406], [-6.284, 3.196, -11.408], [-9.436, 5.137, -11.33], [-6.297, 5.091, -11.315], [-12.575, 5.091, -11.313], [-3.146, 3.212, -11.334], [-3.145, 5.099, -11.254], [-10.986, 2.549, -10.47], [-7.887, 2.549, -10.472], [-11.01, 0.588, -10.431], [-7.862, 0.588, -10.431], [-1.56, 2.525, -10.435], [-4.732, 2.525, -10.437], [-4.734, 0.568, -10.41], [-1.558, 0.569, -10.409], [-11.006, 3.212, -8.659], [-7.867, 3.212, -8.66], [-11.006, 5.108, -8.612], [-7.865, 5.108, -8.613], [-1.567, 3.204, -8.634], [-4.725, 3.204, -8.635], [-4.726, 5.098, -8.593], [-1.565, 5.098, -8.592], [-9.436, 0.585, -7.717], [-3.146, 0.577, -7.712], [-6.298, 0.58, -7.709], [-12.575, 0.58, -7.709], [-9.436, 2.548, -7.725], [-6.3, 2.543, -7.719], [-12.573, 2.543, -7.719], [-3.146, 2.541, -7.717], [-6.292, 0.008, -5.89], [-6.293, 3.211, -5.911], [-3.145, 0.008, -5.89], [-3.146, 3.211, -5.91], [-12.579, 0.008, -5.89], [-12.58, 3.211, -5.911], [-9.436, 0.01, -5.895], [-9.436, 3.212, -5.914], [-7.864, 2.55, -4.994], [-7.864, 0.584, -4.994], [-4.718, 2.55, -4.994], [-4.718, 0.584, -4.994], [-1.573, 2.55, -4.994], [-1.573, 0.584, -4.994], [-11.009, 2.55, -4.994], [-11.009, 0.584, -4.994], [-4.718, 0.012, -3.178], [-4.718, 3.217, -3.178], [-1.573, 0.012, -3.178], [-1.573, 3.217, -3.178], [-11.009, 0.012, -3.178], [-11.009, 3.217, -3.178], [-7.864, 0.012, -3.178], [-7.864, 3.217, -3.178], [-6.291, 2.55, -2.27], [-6.291, 0.584, -2.27], [-3.145, 2.55, -2.27], [-3.145, 0.584, -2.27], [-12.582, 2.55, -2.27], [-12.582, 0.584, -2.27], [-9.436, 2.55, -2.27], [-9.436, 0.584, -2.27], [-3.145, 0.012, -0.454], [-3.145, 3.217, -0.454], [-12.582, 0.012, -0.454], [-12.582, 3.217, -0.454], [-9.436, 0.012, -0.454], [-9.436, 3.217, -0.454], [-6.291, 0.012, -0.454], [-6.291, 3.217, -0.454], [-4.718, 2.55, 0.454], [-4.718, 0.584, 0.454], [-1.573, 2.55, 0.454], [-1.573, 0.584, 0.454], [-11.009, 2.55, 0.454], [-11.009, 0.584, 0.454], [-7.864, 2.55, 0.454], [-7.864, 0.584, 0.454], [-1.573, 0.012, 2.27], [-1.573, 3.217, 2.27], [-11.009, 0.012, 2.27], [-11.009, 3.217, 2.27], [-7.864, 0.012, 2.27], [-7.864, 3.217, 2.27], [-4.718, 0.012, 2.27], [-4.718, 3.217, 2.27], [-3.145, 2.55, 3.178], [-3.145, 0.584, 3.178], [-12.582, 2.55, 3.178], [-12.582, 0.584, 3.178], [-9.436, 2.55, 3.178], [-9.436, 0.584, 3.178], [-6.291, 2.55, 3.178], [-6.291, 0.584, 3.178], [-12.582, 0.012, 4.994], [-12.582, 3.217, 4.994], [-9.436, 0.012, 4.994], [-9.436, 3.217, 4.994], [-6.291, 0.012, 4.994], [-6.291, 3.217, 4.994], [-3.145, 0.012, 4.994], [-3.145, 3.217, 4.994], [-1.571, 2.555, 5.91], [-1.574, 0.587, 5.91], [-11.013, 2.551, 5.886], [-11.013, 0.59, 5.889], [-7.86, 2.551, 5.885], [-7.86, 0.591, 5.889], [-4.719, 2.555, 5.909], [-4.717, 0.587, 5.912], [-11.018, 5.11, 7.685], [-7.853, 5.112, 7.685], [-1.571, 5.109, 7.716], [-4.715, 5.112, 7.72], [-7.851, 3.222, 7.704], [-11.024, 3.22, 7.707], [-4.721, 3.215, 7.757], [-1.569, 3.212, 7.759], [-9.435, 0.6, 8.554], [-9.436, 2.554, 8.565], [0.001, 0.583, 8.621], [-6.292, 0.589, 8.624], [-3.141, 0.581, 8.64], [-3.146, 2.545, 8.649], [-6.312, 2.554, 8.644], [-12.561, 2.548, 8.652], [-9.439, 5.118, 10.323], [-9.44, 3.241, 10.355], [-12.572, 5.102, 10.415], [-6.299, 5.116, 10.421], [-3.129, 5.101, 10.439], [-6.354, 3.226, 10.509], [-3.148, 3.212, 10.522], [-12.53, 3.212, 10.521], [-10.991, 0.631, 11.229], [-7.886, 0.638, 11.238], [-4.713, 0.618, 11.27], [-1.554, 0.589, 11.299], [-4.764, 2.579, 11.374], [-1.542, 2.547, 11.379], [-7.979, 2.588, 11.441], [-10.901, 2.579, 11.453], [-10.861, 4.998, 12.993], [-8.092, 5.032, 13.0], [-4.632, 0.441, 13.198], [-1.46, 0.391, 13.262], [-9.482, 3.176, 13.596], [-5.333, 3.141, 13.856], [-1.3, 3.036, 13.872], [-3.215, 4.568, 14.891], [-11.513, 1.99, 14.886], [-12.052, 4.55, 14.894], [-7.629, 1.888, 14.952], [-7.347, 4.39, 15.05], [-3.331, 1.918, 15.326], [-9.626, 0.26, 16.003], [-1.2, 0.494, 16.282], [-5.493, 0.419, 16.227], [-9.585, 2.869, 16.143], [-1.238, 3.032, 16.228], [-5.398, 2.974, 16.219], [-11.698, 3.692, 17.209], [-3.325, 3.804, 17.299], [-7.515, 3.628, 17.303], [-9.626, 4.384, 18.335], [-1.232, 4.409, 18.483], [-5.406, 4.385, 18.476], [-9.626, 1.8, 18.337], [-1.259, 1.899, 18.525], [-5.373, 1.862, 18.516], [-11.73, 0.441, 19.465], [-3.319, 0.346, 19.534], [-7.506, 0.423, 19.47], [-11.772, 2.98, 19.523], [-3.319, 2.907, 19.613], [-7.437, 2.95, 19.571], [-1.21, 3.776, 20.809], [-5.421, 3.77, 20.811], [-9.611, 3.427, 20.531]]}, "structure_relaxed_in_r2scan": {"lattice_angstrom": [[0.0, 5.098, 0.0], [-12.582, 0.0, 0.0], [6.094, -0.51, 37.97]], "species": ["Ni", "Ni", "Ga", "Ni", "Ga", "Ga", "Ga", "Ni", "Ni", "Ni", "Ga", "Ga", "Ga", "Ga", "Ga", "Ga", "Ga", "N", "N", "Ga", "N", "N", "N", "N", "N", "Al", "Al", "Al", "N", "Al", "Ga", "Ga", "N", "N", "Ga", "Ga", "N", "N", "N", "N", "Al", "Al", "N", "N", "Al", "Al", "N", "N", "N", "N", "Ga", "Ga", "Ga", "Ga", "Al", "N", "Al", "N", "Al", "N", "Al", "N", "Ga", "N", "Ga", "N", "Ga", "N", "Ga", "N", "Al", "N", "Al", "N", "Al", "N", "Al", "N", "Ga", "N", "Ga", "N", "Ga", "N", "Ga", "N", "Al", "N", "Al", "N", "Al", "N", "Al", "N", "Ga", "N", "Ga", "N", "Ga", "N", "Ga", "N", "Al", "N", "Al", "N", "Al", "N", "Al", "N", "Ga", "N", "Ga", "N", "Ga", "N", "Ga", "N", "Al", "N", "Al", "N", "Al", "N", "Al", "N", "Ga", "N", "Ga", "N", "Ga", "N", "Ga", "N", "Al", "Al", "Al", "Al", "N", "N", "N", "N", "N", "Ga", "N", "N", "N", "Ga", "Ga", "Ga", "Al", "N", "Al", "Al", "Al", "N", "N", "N", "N", "N", "N", "N", "Ga", "Ga", "Ga", "Ga", "Ga", "Ga", "Ga", "Ga", "Ni", "Ga", "Ga", "Ni", "Ga", "Ni", "Ga", "Ni", "Ga", "Ga", "Ga", "Ga", "Ni", "Ni", "Ni", "Ga", "Ga", "Ga", "Ni", "Ni", "Ni", "Ga", "Ga", "Ga", "Ga", "Ga", "Ga", "Ni", "Ni", "Ni", "Ga", "Ga", "Ga"], "cartesian_positions_angstrom": [[-1.278, 4.947, -16.399], [-5.005, 4.974, -16.424], [-9.441, 2.092, -16.312], [-9.427, 4.743, -16.157], [-5.623, 2.356, -16.181], [-0.612, 2.295, -16.182], [-3.133, 1.277, -16.008], [-3.188, 3.503, -15.189], [-11.174, 3.131, -15.056], [-7.694, 3.134, -15.066], [-7.912, 0.215, -14.209], [-10.968, 0.212, -14.204], [-1.606, 5.02, -14.042], [-4.692, 5.033, -14.049], [-9.438, 2.674, -13.339], [-6.46, 2.538, -13.233], [-12.418, 2.539, -13.228], [-6.268, 0.594, -13.11], [-0.029, 0.597, -13.104], [-3.15, 2.57, -13.135], [-9.437, 0.719, -13.068], [-3.147, 0.662, -12.999], [-9.436, 3.253, -11.424], [-0.008, 3.205, -11.394], [-6.283, 3.203, -11.399], [-9.437, 5.141, -11.337], [-6.295, 5.099, -11.326], [-12.579, 5.1, -11.323], [-3.145, 3.221, -11.31], [-3.146, 5.108, -11.259], [-10.991, 2.554, -10.485], [-7.881, 2.554, -10.486], [-11.011, 0.595, -10.424], [-7.861, 0.594, -10.425], [-1.559, 2.531, -10.442], [-4.733, 2.531, -10.444], [-4.736, 0.577, -10.398], [-1.557, 0.577, -10.396], [-11.007, 3.213, -8.653], [-7.865, 3.213, -8.654], [-11.007, 5.11, -8.621], [-7.865, 5.11, -8.622], [-1.566, 3.205, -8.624], [-4.725, 3.205, -8.625], [-4.727, 5.099, -8.598], [-1.565, 5.099, -8.597], [-9.436, 0.586, -7.714], [-3.146, 0.578, -7.706], [-6.299, 0.582, -7.703], [-12.574, 0.582, -7.703], [-9.436, 2.549, -7.733], [-6.301, 2.544, -7.723], [-12.572, 2.544, -7.723], [-3.146, 2.542, -7.721], [-6.293, 0.008, -5.896], [-6.293, 3.21, -5.905], [-3.146, 0.007, -5.895], [-3.146, 3.21, -5.904], [-12.579, 0.008, -5.895], [-12.579, 3.21, -5.905], [-9.436, 0.01, -5.902], [-9.436, 3.211, -5.912], [-7.864, 2.55, -4.994], [-7.864, 0.584, -4.994], [-4.718, 2.55, -4.994], [-4.718, 0.584, -4.994], [-1.573, 2.55, -4.994], [-1.573, 0.584, -4.994], [-11.009, 2.55, -4.994], [-11.009, 0.584, -4.994], [-4.718, 0.012, -3.178], [-4.718, 3.217, -3.178], [-1.573, 0.012, -3.178], [-1.573, 3.217, -3.178], [-11.009, 0.012, -3.178], [-11.009, 3.217, -3.178], [-7.864, 0.012, -3.178], [-7.864, 3.217, -3.178], [-6.291, 2.55, -2.27], [-6.291, 0.584, -2.27], [-3.145, 2.55, -2.27], [-3.145, 0.584, -2.27], [-12.582, 2.55, -2.27], [-12.582, 0.584, -2.27], [-9.436, 2.55, -2.27], [-9.436, 0.584, -2.27], [-3.145, 0.012, -0.454], [-3.145, 3.217, -0.454], [-12.582, 0.012, -0.454], [-12.582, 3.217, -0.454], [-9.436, 0.012, -0.454], [-9.436, 3.217, -0.454], [-6.291, 0.012, -0.454], [-6.291, 3.217, -0.454], [-4.718, 2.55, 0.454], [-4.718, 0.584, 0.454], [-1.573, 2.55, 0.454], [-1.573, 0.584, 0.454], [-11.009, 2.55, 0.454], [-11.009, 0.584, 0.454], [-7.864, 2.55, 0.454], [-7.864, 0.584, 0.454], [-1.573, 0.012, 2.27], [-1.573, 3.217, 2.27], [-11.009, 0.012, 2.27], [-11.009, 3.217, 2.27], [-7.864, 0.012, 2.27], [-7.864, 3.217, 2.27], [-4.718, 0.012, 2.27], [-4.718, 3.217, 2.27], [-3.145, 2.55, 3.178], [-3.145, 0.584, 3.178], [-12.582, 2.55, 3.178], [-12.582, 0.584, 3.178], [-9.436, 2.55, 3.178], [-9.436, 0.584, 3.178], [-6.291, 2.55, 3.178], [-6.291, 0.584, 3.178], [-12.582, 0.012, 4.994], [-12.582, 3.217, 4.994], [-9.436, 0.012, 4.994], [-9.436, 3.217, 4.994], [-6.291, 0.012, 4.994], [-6.291, 3.217, 4.994], [-3.145, 0.012, 4.994], [-3.145, 3.217, 4.994], [-1.571, 2.556, 5.927], [-1.574, 0.588, 5.905], [-11.015, 2.55, 5.894], [-11.013, 0.592, 5.879], [-7.858, 2.55, 5.892], [-7.859, 0.593, 5.88], [-4.719, 2.556, 5.924], [-4.717, 0.589, 5.906], [-11.019, 5.114, 7.687], [-7.852, 5.116, 7.688], [-1.572, 5.115, 7.725], [-4.714, 5.118, 7.727], [-7.845, 3.225, 7.693], [-11.03, 3.223, 7.698], [-4.72, 3.218, 7.758], [-1.571, 3.215, 7.764], [-9.436, 0.608, 8.533], [-9.436, 2.559, 8.564], [0.003, 0.593, 8.61], [-6.291, 0.6, 8.612], [-3.141, 0.592, 8.634], [-3.149, 2.554, 8.682], [-6.314, 2.562, 8.668], [-12.56, 2.555, 8.678], [-9.44, 5.13, 10.321], [-9.441, 3.256, 10.324], [-12.566, 5.117, 10.422], [-6.302, 5.131, 10.426], [-3.129, 5.119, 10.45], [-6.359, 3.243, 10.506], [-3.156, 3.23, 10.533], [-12.523, 3.227, 10.525], [-10.989, 0.642, 11.216], [-7.886, 0.658, 11.211], [-4.714, 0.642, 11.264], [-1.55, 0.615, 11.285], [-4.781, 2.605, 11.424], [-1.537, 2.574, 11.41], [-7.995, 2.605, 11.451], [-10.876, 2.583, 11.468], [-10.824, 4.984, 13.002], [-8.143, 5.094, 13.006], [-4.631, 0.352, 13.185], [-1.431, 0.352, 13.252], [-9.417, 3.118, 13.521], [-5.311, 3.128, 13.857], [-1.322, 3.019, 13.87], [-3.183, 4.559, 14.888], [-11.469, 1.992, 14.825], [-12.157, 4.571, 14.837], [-7.628, 1.882, 14.893], [-7.287, 4.366, 15.005], [-3.343, 1.898, 15.268], [-9.565, 0.271, 16.023], [-1.238, 0.5, 16.262], [-5.475, 0.394, 16.213], [-9.568, 2.902, 16.092], [-1.264, 3.026, 16.218], [-5.399, 2.935, 16.206], [-11.693, 3.717, 17.126], [-3.346, 3.806, 17.258], [-7.514, 3.599, 17.257], [-9.634, 4.393, 18.347], [-1.249, 4.396, 18.453], [-5.407, 4.363, 18.466], [-9.643, 1.811, 18.279], [-1.268, 1.894, 18.493], [-5.383, 1.846, 18.489], [-11.756, 0.452, 19.389], [-3.32, 0.324, 19.471], [-7.507, 0.422, 19.393], [-11.77, 2.984, 19.433], [-3.332, 2.898, 19.549], [-7.466, 2.944, 19.518], [-1.201, 3.726, 20.78], [-5.459, 3.721, 20.793], [-9.632, 3.347, 20.495]]}}, {"contact_face": "(10-10)", "contact_strains_percent": [5.1, 4.3], "area_angstrom2": 64.1, "formula": "Al36Ga68N72Ni19", "electron_barrier_eV": 2.04, "hole_barrier_eV": 2.14, "interface_energy_J_per_m2": 1.98, "rough_electron_barrier_at_the_opposite_face_eV": 1.55, "k_mesh": [6, 2, 1], "largest_force_eV_per_angstrom": 0.049, "relaxation_settled": true, "thickest_mixed_layer_angstrom": 0.0, "contact_atoms": 51, "contact_atoms_over_3.6_angstrom_from_the_semiconductors": 33, "structure_from_the_learned_potential": {"lattice_angstrom": [[0.0, 5.098, 0.0], [-12.582, 0.0, 0.0], [4.705, -2.138, 36.832]], "species": ["Ga", "Ga", "Ga", "Ni", "Ni", "Ni", "Ga", "Ga", "Ga", "Ni", "Ga", "Ga", "Ga", "N", "N", "N", "N", "Al", "Al", "Al", "Al", "Ga", "Ga", "N", "N", "Ga", "N", "N", "Ga", "N", "N", "Al", "Al", "N", "Al", "Al", "N", "N", "N", "N", "N", "Ga", "Ga", "Ga", "Ga", "Al", "N", "Al", "N", "Al", "N", "Al", "N", "Ga", "N", "Ga", "N", "Ga", "N", "Ga", "N", "Al", "N", "Al", "N", "Al", "N", "Al", "N", "Ga", "N", "Ga", "N", "Ga", "N", "Ga", "N", "Al", "N", "Al", "N", "Al", "N", "Al", "N", "Ga", "N", "Ga", "N", "Ga", "N", "Ga", "N", "Al", "N", "Al", "N", "Al", "N", "Al", "N", "Ga", "N", "Ga", "N", "Ga", "N", "Ga", "N", "Al", "N", "Al", "N", "Al", "N", "Al", "N", "Ga", "N", "Ga", "N", "Ga", "N", "Ga", "N", "Al", "Al", "Al", "Al", "N", "N", "N", "N", "Ga", "N", "N", "N", "Ga", "Ga", "N", "Ga", "Al", "Al", "Al", "N", "N", "N", "Al", "N", "N", "N", "N", "N", "Ga", "Ga", "Ga", "Ga", "Ga", "Ga", "Ga", "Ga", "Ni", "Ni", "Ni", "Ga", "Ga", "Ga", "Ga", "Ni", "Ni", "Ni", "Ga", "Ga", "Ga", "Ni", "Ni", "Ni", "Ga", "Ga", "Ga", "Ga", "Ga", "Ga", "Ni", "Ni", "Ni", "Ga", "Ga", "Ga", "Ni", "Ni", "Ni", "Ga", "Ga", "Ga"], "cartesian_positions_angstrom": [[-11.017, 4.416, -15.358], [-2.619, 4.335, -15.322], [-6.832, 4.338, -15.319], [-11.018, 1.97, -15.2], [-6.908, 1.793, -15.124], [-2.545, 1.786, -15.118], [-0.593, 1.004, -13.946], [-8.853, 1.002, -13.944], [-4.714, 0.428, -13.784], [-11.013, 0.496, -13.257], [-3.409, 2.792, -13.207], [-6.034, 2.78, -13.208], [-11.016, 3.1, -12.932], [-9.543, 3.212, -11.392], [-12.477, 3.212, -11.39], [-6.304, 3.206, -11.342], [-3.133, 3.205, -11.339], [-9.493, 5.075, -11.323], [-12.525, 5.076, -11.322], [-6.263, 5.065, -11.25], [-3.173, 5.064, -11.249], [-7.946, 2.54, -10.548], [-1.492, 2.54, -10.546], [-1.566, 0.577, -10.504], [-7.871, 0.576, -10.504], [-4.719, 2.543, -10.419], [-4.718, 0.591, -10.39], [-11.01, 0.603, -10.359], [-11.009, 2.539, -10.315], [-1.56, 3.198, -8.697], [-7.877, 3.198, -8.698], [-7.873, 5.093, -8.629], [-1.562, 5.093, -8.629], [-4.719, 3.21, -8.629], [-11.008, 5.097, -8.555], [-4.718, 5.094, -8.558], [-11.009, 3.217, -8.549], [-3.131, 0.577, -7.728], [-6.305, 0.578, -7.728], [-0.016, 0.582, -7.711], [-9.42, 0.582, -7.711], [-6.313, 2.546, -7.734], [-3.124, 2.546, -7.734], [-9.416, 2.545, -7.7], [-0.02, 2.545, -7.7], [-6.296, 0.007, -5.891], [-6.294, 3.21, -5.923], [-3.139, 0.007, -5.891], [-3.143, 3.21, -5.923], [-12.586, 0.008, -5.885], [-12.588, 3.214, -5.9], [-9.431, 0.008, -5.885], [-9.43, 3.214, -5.9], [-7.864, 2.55, -4.994], [-7.864, 0.584, -4.994], [-4.718, 2.55, -4.994], [-4.718, 0.584, -4.994], [-1.573, 2.55, -4.994], [-1.573, 0.584, -4.994], [-11.009, 2.55, -4.994], [-11.009, 0.584, -4.994], [-4.718, 0.012, -3.178], [-4.718, 3.217, -3.178], [-1.573, 0.012, -3.178], [-1.573, 3.217, -3.178], [-11.009, 0.012, -3.178], [-11.009, 3.217, -3.178], [-7.864, 0.012, -3.178], [-7.864, 3.217, -3.178], [-6.291, 2.55, -2.27], [-6.291, 0.584, -2.27], [-3.145, 2.55, -2.27], [-3.145, 0.584, -2.27], [-12.582, 2.55, -2.27], [-12.582, 0.584, -2.27], [-9.436, 2.55, -2.27], [-9.436, 0.584, -2.27], [-3.145, 0.012, -0.454], [-3.145, 3.217, -0.454], [-12.582, 0.012, -0.454], [-12.582, 3.217, -0.454], [-9.436, 0.012, -0.454], [-9.436, 3.217, -0.454], [-6.291, 0.012, -0.454], [-6.291, 3.217, -0.454], [-4.718, 2.55, 0.454], [-4.718, 0.584, 0.454], [-1.573, 2.55, 0.454], [-1.573, 0.584, 0.454], [-11.009, 2.55, 0.454], [-11.009, 0.584, 0.454], [-7.864, 2.55, 0.454], [-7.864, 0.584, 0.454], [-1.573, 0.012, 2.27], [-1.573, 3.217, 2.27], [-11.009, 0.012, 2.27], [-11.009, 3.217, 2.27], [-7.864, 0.012, 2.27], [-7.864, 3.217, 2.27], [-4.718, 0.012, 2.27], [-4.718, 3.217, 2.27], [-3.145, 2.55, 3.178], [-3.145, 0.584, 3.178], [-12.582, 2.55, 3.178], [-12.582, 0.584, 3.178], [-9.436, 2.55, 3.178], [-9.436, 0.584, 3.178], [-6.291, 2.55, 3.178], [-6.291, 0.584, 3.178], [-12.582, 0.012, 4.994], [-12.582, 3.217, 4.994], [-9.436, 0.012, 4.994], [-9.436, 3.217, 4.994], [-6.291, 0.012, 4.994], [-6.291, 3.217, 4.994], [-3.145, 0.012, 4.994], [-3.145, 3.217, 4.994], [-1.576, 2.548, 5.886], [-1.573, 0.587, 5.892], [-11.005, 2.548, 5.885], [-11.009, 0.587, 5.892], [-7.86, 2.558, 5.914], [-7.86, 0.591, 5.906], [-4.721, 2.559, 5.914], [-4.722, 0.591, 5.906], [-11.002, 5.101, 7.689], [-1.579, 5.101, 7.69], [-7.846, 5.124, 7.716], [-4.734, 5.124, 7.716], [-11.0, 3.21, 7.706], [-1.582, 3.21, 7.707], [-7.852, 3.227, 7.753], [-4.728, 3.227, 7.754], [0.001, 2.523, 8.566], [0.0, 0.565, 8.591], [-9.432, 0.595, 8.593], [-3.15, 0.595, 8.595], [-9.438, 2.556, 8.629], [-3.142, 2.556, 8.632], [-6.291, 0.606, 8.66], [-6.29, 2.575, 8.694], [0.001, 5.048, 10.372], [-9.403, 5.126, 10.374], [-3.179, 5.125, 10.376], [-12.58, 3.16, 10.379], [-9.476, 3.228, 10.476], [-3.104, 3.226, 10.482], [-6.29, 5.163, 10.491], [-6.291, 3.27, 10.554], [-1.587, 0.554, 11.249], [-10.996, 0.557, 11.249], [-7.885, 0.682, 11.293], [-4.697, 0.678, 11.299], [-11.077, 2.484, 11.401], [-1.5, 2.48, 11.402], [-7.901, 2.649, 11.463], [-4.682, 2.646, 11.465], [-1.844, 4.594, 12.852], [-10.74, 4.604, 12.856], [-8.013, 0.53, 13.27], [-4.576, 0.534, 13.282], [-0.005, 3.199, 13.658], [-8.516, 3.303, 13.769], [-4.097, 3.299, 13.778], [-0.017, 0.834, 14.385], [-6.306, 2.309, 14.532], [-10.311, 2.135, 14.831], [-2.297, 2.142, 14.833], [-6.305, 4.772, 14.777], [-2.077, 4.727, 15.092], [-10.554, 4.717, 15.103], [-8.364, 4.109, 15.992], [-4.255, 4.107, 15.999], [-0.021, 3.751, 16.044], [-10.454, 3.256, 17.168], [-6.311, 3.315, 17.049], [-2.165, 3.262, 17.163], [-10.507, 0.762, 17.261], [-6.31, 0.804, 17.037], [-2.112, 0.764, 17.26], [-8.365, 2.212, 18.228], [-4.255, 2.213, 18.23], [-0.019, 2.182, 18.306], [-8.407, 4.77, 18.28], [-4.215, 4.773, 18.283], [-0.02, 4.71, 18.292], [-6.31, 4.104, 19.361], [-2.111, 4.048, 19.41], [-10.508, 4.049, 19.411], [-8.424, 3.316, 20.527], [-4.197, 3.319, 20.528], [-0.02, 3.282, 20.613], [-8.37, 0.764, 20.562], [-4.253, 0.766, 20.565], [-0.021, 0.667, 20.544]]}, "structure_relaxed_in_r2scan": {"lattice_angstrom": [[0.0, 5.098, 0.0], [-12.582, 0.0, 0.0], [4.703, -2.158, 36.77]], "species": ["Ga", "Ga", "Ga", "Ni", "Ni", "Ni", "Ga", "Ga", "Ga", "Ni", "Ga", "Ga", "Ga", "N", "N", "N", "N", "Al", "Al", "Al", "Al", "Ga", "Ga", "N", "N", "Ga", "N", "N", "Ga", "N", "N", "Al", "Al", "N", "Al", "Al", "N", "N", "N", "N", "N", "Ga", "Ga", "Ga", "Ga", "Al", "N", "Al", "N", "Al", "N", "Al", "N", "Ga", "N", "Ga", "N", "Ga", "N", "Ga", "N", "Al", "N", "Al", "N", "Al", "N", "Al", "N", "Ga", "N", "Ga", "N", "Ga", "N", "Ga", "N", "Al", "N", "Al", "N", "Al", "N", "Al", "N", "Ga", "N", "Ga", "N", "Ga", "N", "Ga", "N", "Al", "N", "Al", "N", "Al", "N", "Al", "N", "Ga", "N", "Ga", "N", "Ga", "N", "Ga", "N", "Al", "N", "Al", "N", "Al", "N", "Al", "N", "Ga", "N", "Ga", "N", "Ga", "N", "Ga", "N", "Al", "Al", "Al", "Al", "N", "N", "N", "N", "Ga", "N", "N", "N", "Ga", "Ga", "N", "Ga", "Al", "Al", "Al", "N", "N", "N", "Al", "N", "N", "N", "N", "N", "Ga", "Ga", "Ga", "Ga", "Ga", "Ga", "Ga", "Ga", "Ni", "Ni", "Ni", "Ga", "Ga", "Ga", "Ga", "Ni", "Ni", "Ni", "Ga", "Ga", "Ga", "Ni", "Ni", "Ni", "Ga", "Ga", "Ga", "Ga", "Ga", "Ga", "Ni", "Ni", "Ni", "Ga", "Ga", "Ga", "Ni", "Ni", "Ni", "Ga", "Ga", "Ga"], "cartesian_positions_angstrom": [[-11.012, 4.445, -15.391], [-2.61, 4.365, -15.335], [-6.829, 4.367, -15.335], [-11.011, 2.027, -15.216], [-6.955, 1.834, -15.134], [-2.489, 1.83, -15.131], [-0.546, 1.099, -13.958], [-8.894, 1.1, -13.958], [-4.713, 0.447, -13.759], [-11.011, 0.509, -13.295], [-3.397, 2.773, -13.222], [-6.042, 2.76, -13.221], [-11.011, 3.148, -12.934], [-9.544, 3.234, -11.353], [-12.474, 3.234, -11.352], [-6.305, 3.224, -11.345], [-3.132, 3.224, -11.343], [-9.522, 5.099, -11.361], [-12.496, 5.099, -11.36], [-6.253, 5.087, -11.29], [-3.183, 5.087, -11.288], [-7.948, 2.55, -10.555], [-1.488, 2.55, -10.554], [-1.567, 0.582, -10.516], [-7.869, 0.582, -10.517], [-4.718, 2.558, -10.425], [-4.718, 0.603, -10.378], [-11.009, 0.617, -10.321], [-11.009, 2.549, -10.305], [-1.563, 3.202, -8.686], [-7.873, 3.202, -8.686], [-7.875, 5.099, -8.655], [-1.561, 5.099, -8.655], [-4.718, 3.216, -8.62], [-11.009, 5.104, -8.556], [-4.718, 5.105, -8.573], [-11.009, 3.225, -8.522], [-3.129, 0.579, -7.723], [-6.308, 0.58, -7.723], [-0.022, 0.585, -7.702], [-9.414, 0.585, -7.702], [-6.311, 2.547, -7.74], [-3.125, 2.547, -7.74], [-9.414, 2.546, -7.702], [-0.023, 2.546, -7.702], [-6.298, 0.007, -5.9], [-6.294, 3.208, -5.919], [-3.139, 0.007, -5.9], [-3.143, 3.208, -5.919], [-12.588, 0.006, -5.891], [-12.59, 3.212, -5.892], [-9.43, 0.006, -5.891], [-9.428, 3.212, -5.892], [-7.864, 2.55, -4.994], [-7.864, 0.584, -4.994], [-4.718, 2.55, -4.994], [-4.718, 0.584, -4.994], [-1.573, 2.55, -4.994], [-1.573, 0.584, -4.994], [-11.009, 2.55, -4.994], [-11.009, 0.584, -4.994], [-4.718, 0.012, -3.178], [-4.718, 3.217, -3.178], [-1.573, 0.012, -3.178], [-1.573, 3.217, -3.178], [-11.009, 0.012, -3.178], [-11.009, 3.217, -3.178], [-7.864, 0.012, -3.178], [-7.864, 3.217, -3.178], [-6.291, 2.55, -2.27], [-6.291, 0.584, -2.27], [-3.145, 2.55, -2.27], [-3.145, 0.584, -2.27], [-12.582, 2.55, -2.27], [-12.582, 0.584, -2.27], [-9.436, 2.55, -2.27], [-9.436, 0.584, -2.27], [-3.145, 0.012, -0.454], [-3.145, 3.217, -0.454], [-12.582, 0.012, -0.454], [-12.582, 3.217, -0.454], [-9.436, 0.012, -0.454], [-9.436, 3.217, -0.454], [-6.291, 0.012, -0.454], [-6.291, 3.217, -0.454], [-4.718, 2.55, 0.454], [-4.718, 0.584, 0.454], [-1.573, 2.55, 0.454], [-1.573, 0.584, 0.454], [-11.009, 2.55, 0.454], [-11.009, 0.584, 0.454], [-7.864, 2.55, 0.454], [-7.864, 0.584, 0.454], [-1.573, 0.012, 2.27], [-1.573, 3.217, 2.27], [-11.009, 0.012, 2.27], [-11.009, 3.217, 2.27], [-7.864, 0.012, 2.27], [-7.864, 3.217, 2.27], [-4.718, 0.012, 2.27], [-4.718, 3.217, 2.27], [-3.145, 2.55, 3.178], [-3.145, 0.584, 3.178], [-12.582, 2.55, 3.178], [-12.582, 0.584, 3.178], [-9.436, 2.55, 3.178], [-9.436, 0.584, 3.178], [-6.291, 2.55, 3.178], [-6.291, 0.584, 3.178], [-12.582, 0.012, 4.994], [-12.582, 3.217, 4.994], [-9.436, 0.012, 4.994], [-9.436, 3.217, 4.994], [-6.291, 0.012, 4.994], [-6.291, 3.217, 4.994], [-3.145, 0.012, 4.994], [-3.145, 3.217, 4.994], [-1.578, 2.545, 5.888], [-1.574, 0.587, 5.885], [-11.004, 2.545, 5.887], [-11.008, 0.587, 5.884], [-7.86, 2.557, 5.922], [-7.86, 0.591, 5.902], [-4.722, 2.557, 5.922], [-4.722, 0.591, 5.903], [-11.001, 5.098, 7.69], [-1.581, 5.098, 7.691], [-7.845, 5.123, 7.722], [-4.736, 5.123, 7.723], [-10.995, 3.207, 7.693], [-1.587, 3.207, 7.695], [-7.852, 3.225, 7.75], [-4.729, 3.225, 7.751], [0.0, 2.52, 8.556], [0.0, 0.565, 8.57], [-9.432, 0.599, 8.582], [-3.15, 0.599, 8.584], [-9.44, 2.558, 8.642], [-3.142, 2.558, 8.645], [-6.291, 0.612, 8.655], [-6.291, 2.576, 8.712], [0.0, 5.049, 10.365], [-9.403, 5.136, 10.38], [-3.18, 5.136, 10.382], [-12.581, 3.164, 10.341], [-9.487, 3.238, 10.471], [-3.095, 3.237, 10.477], [-6.291, 5.174, 10.506], [-6.292, 3.282, 10.55], [-1.581, 0.562, 11.233], [-11.001, 0.563, 11.234], [-7.887, 0.7, 11.287], [-4.695, 0.697, 11.292], [-11.098, 2.484, 11.4], [-1.479, 2.483, 11.402], [-7.908, 2.662, 11.473], [-4.677, 2.659, 11.474], [-1.843, 4.566, 12.831], [-10.738, 4.57, 12.835], [-8.05, 0.575, 13.29], [-4.54, 0.584, 13.301], [-0.004, 3.175, 13.62], [-8.509, 3.293, 13.76], [-4.106, 3.29, 13.766], [-0.013, 0.864, 14.367], [-6.309, 2.316, 14.566], [-10.295, 2.134, 14.805], [-2.311, 2.14, 14.804], [-6.302, 4.79, 14.751], [-2.05, 4.75, 15.066], [-10.577, 4.741, 15.076], [-8.357, 4.129, 15.954], [-4.26, 4.135, 15.959], [-0.022, 3.702, 15.978], [-10.437, 3.292, 17.111], [-6.308, 3.334, 17.013], [-2.183, 3.295, 17.106], [-10.491, 0.796, 17.213], [-6.31, 0.824, 16.977], [-2.125, 0.796, 17.211], [-8.359, 2.24, 18.187], [-4.258, 2.24, 18.188], [-0.018, 2.203, 18.266], [-8.424, 4.782, 18.232], [-4.193, 4.784, 18.235], [-0.017, 4.73, 18.191], [-6.309, 4.134, 19.306], [-2.099, 4.07, 19.354], [-10.517, 4.07, 19.356], [-8.414, 3.348, 20.467], [-4.203, 3.349, 20.467], [-0.018, 3.283, 20.563], [-8.362, 0.799, 20.47], [-4.256, 0.801, 20.471], [-0.018, 0.662, 20.478]]}}], "notes_on_the_results": {"notes": ["the search could add or remove atoms at the chemical potentials given, as if from a reservoir, and the interface energy includes what that gained; had the two crystals been their only source, with pure elements left over or the alloy's proportions shifted, the same cells would give 2.04 J/m², or less if those elements reacted in turn"]}, "run_times": ["structure search with the learned potential PET-MAD, 2 runs (195 to 203 atoms): 982 to 989 s each on 16 vCPUs (AMD EPYC).", "r²SCAN relaxation in our DFT code, 2 runs (195 to 203 atoms): 579 to 749 s each on 16 vCPUs (AMD EPYC, Intel Xeon).", "r²SCAN single point in our DFT code (203 atoms): 1,848 s on 16 vCPUs (Intel Xeon).", "r²SCAN single point in our DFT code (195 atoms): 294 s on 16 vCPUs (Intel Xeon)."]}